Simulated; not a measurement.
{"formula": "Cu2MnSb", "space_group": "P4/mmm", "property": "magnetic moments under pressure", "method": {"name": "r²SCAN, from cells of slightly less and more volume with the shape and atoms relaxed, at 0 K", "program": "dft", "known_error": "In our tests of r²SCAN on three strongly magnetic metals, the net moment's fall with pressure was within 12% of the measured one in two of them, but three times too small in YFe₂, and in 29 crystals whose d ln m/d ln V was 1 or more, another meta-GGA found no magnetic order in half, and typically differed by a factor of two in the rest."}, "notes": ["The values leave out spin–orbit coupling.", "The remaining notes are on the crystal's structure and ground state.", "r²SCAN can give a metal moments that are too large, or that the real one lacks, and can choose the wrong order."], "structure": {"cell": {"a": 3.931, "c": 3.929}, "sites": [["Cu", "2e", 0, 0.5, 0.5], ["Mn", "1a", 0, 0, 0], ["Sb", "1c", 0.5, 0.5, 0]], "relaxed_in": "r²SCAN", "starting_structure": "a calculated one from the Alexandria database"}, "values": {"log_moment_slope_with_log_volume": 0.6, "hydrostatic_bulk_modulus_GPa": 98.4}, "ground_state": {"method": "r²SCAN", "program": "dft", "energy_above_hull_meV_per_atom": 139, "magnetic_order": "antiferromagnetic"}, "notes_on_the_results": {"notes": ["With 2% less and more volume (steps of 0.02 in ln V), and the shape and atoms relaxed, in the same magnetic order, the pressure changes by +2.05 and −1.88 GPa, which is a bulk modulus of 98.4 GPa. Each 1% of volume changes a by 0.35% and c by 0.31%.", "The integral of the spin density's size, which is 1.09 μB per atom, changes by −1.23% when squeezed and by +1.16% when stretched, so d ln m/d ln V is 0.60."]}, "run_times": {"this_property": ["r²SCAN relaxation in a fixed cell, 7 runs (8 atoms, 784 k-points, spin-polarised, 1 step): 7 to 20 s each on 16 vCPUs, summing to 1.9 min."]}}